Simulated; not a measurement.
{"formula": "TlPuVO6", "space_group": "C2", "property": "electric field gradients and quadrupole couplings", "method": {"name": "r²SCAN+U (U = 1 eV on Pu and 1 eV on V)", "program": "dft", "known_error": "In our tests on 74 crystals, none a known magnet or with a U, 83 quadrupole couplings lay typically 10% from the measured ones, but small ones can be far off, and in four salts with nearly degenerate d orbitals Fe's Mössbauer splittings were mostly 1.6 to 3 times too large."}, "notes": ["The gradients are for atoms at rest. Vzz is the tensor's principal value of largest size. A coupling is the size of eQVzz/h, for the isotope's tabulated quadrupole moment Q (Stone, IAEA, INDC(NDS)-0833, 2021). A site's number counts its element's sites in the structure's order.", "Spin–orbit coupling is left out, which can move the gradients at and beside Tl and Pu. In our tests it moved some heavy elements' by next to nothing, and Bi's in Bi₂Se₃ by over half.", "We haven't compared a gradient at Tl with measurement, so the known error doesn't cover it.", "The gradients are those of the magnetic state, whose order, uneven filling of the orbitals or slight distortion can give a site a gradient or an asymmetry that the structure's symmetry forbids. Where it makes a site's atoms differ, the largest is given. An NQR line leaves out the hyperfine field of that order, which would split it.", "The remaining notes are on the crystal's structure and ground state.", "r²SCAN+U can choose the wrong magnetic order, or give one to a crystal that really has none."], "caution": "The crystal's structure or ground state is in some doubt; see the notes after the results.", "values": {"sites": {"Tl": {"Vzz_1e21_V_per_m2": -8.02, "asymmetry": 0.39}, "Pu": {"Vzz_1e21_V_per_m2": null}, "V": {"Vzz_1e21_V_per_m2": 5.08, "asymmetry": 0.44, "Vzz_axis": "at 42° to its shortest bond (to O)", "isotope": "51V", "quadrupole_coupling_size_MHz": 6.39, "highest_NQR_line_MHz": 1.34}, "O1": {"Vzz_1e21_V_per_m2": -2.98, "asymmetry": 0.25, "isotope": "17O", "quadrupole_coupling_size_MHz": 1.84, "highest_NQR_line_MHz": 0.546}, "O2": {"Vzz_1e21_V_per_m2": 3.44, "asymmetry": 0.06, "isotope": "17O", "quadrupole_coupling_size_MHz": 2.13, "highest_NQR_line_MHz": 0.638}, "O3": {"Vzz_1e21_V_per_m2": 2.09, "asymmetry": 0.37, "isotope": "17O", "quadrupole_coupling_size_MHz": 1.29, "highest_NQR_line_MHz": 0.378}}}, "structure": {"cell": {"a": 5.023, "b": 11.214, "c": 5.883, "beta": 95.92}, "sites": [["Tl", "2a", 0, 0, 0], ["Pu", "2b", 0, 0.7179, 0.5], ["V", "2b", 0, 0.4401, 0.5], ["O", "4c", 0.1421, 0.5402, 0.3324], ["O", "4c", 0.2463, 0.7192, 0.7345], ["O", "4c", 0.2495, 0.8581, 0.3468]], "relaxed_in": "r²SCAN+U (U = 1 eV on Pu and 1 eV on V)", "starting_structure": "a calculated one from the Alexandria database"}, "ground_state": {"method": "r²SCAN+U", "program": "dft", "energy_above_hull_meV_per_atom": 90, "magnetic_order": "ferromagnetic", "kind_of_order_is_decided_in_this_method": false}, "notes_on_the_results": {"notes": ["In 10²¹ V/m², Vzz comes out as +132 (asymmetry 0.34) at Pu. That isn't given as a value, since the f shell may be partly filled, and this calculation can't be relied on for which of its orbitals are filled.", "By Löwdin's projections, V's d orbitals hold 3.25 electrons, and dxy + dx²−y² − (dxz + dyz)/2 − dz² is +0.04, with z along the axis of Vzz. These counts move charge from anions to cations, so they compare only between sites with like neighbours, and to about 0.03 electron. A positive imbalance makes Vzz more positive, but uneven p orbitals, which aren't counted, often outweigh it.", "The remaining notes are on the crystal's structure and ground state.", "The ground state's moments on plutonium are the spins alone, without the orbital moments that spin–orbit coupling brings. The real moments on plutonium, and their order, may be quite different, or they may vanish.", "The magnetic order is undecided, since the lowest states are too close to rank with confidence.", "The electrons with a U may settle in several states, and this is the lowest that a search found in this cell."]}, "run_times": {"this_property": ["r²SCAN+U single point with electric field gradients (9 atoms, 240 k-points, spin-polarised): 23 s on 16 vCPUs (AMD EPYC).", "r²SCAN+U single point (9 atoms, 240 k-points, spin-polarised): 22 s on 16 vCPUs (AMD EPYC).", "Together these used 12 vCPU-minutes."]}}